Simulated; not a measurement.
{"formula": "Zr2NbSi2", "space_group": "P4/mbm", "property": "electric field gradients and quadrupole couplings", "method": {"name": "r²SCAN", "program": "dft", "known_error": "In our tests on 74 crystals, 83 quadrupole couplings of various elements lay typically 10% from the measured ones, and within 25% four times in five, though small ones can be far off."}, "notes": ["The gradients are for atoms at rest. Vzz is the tensor's principal value of largest size. A coupling is the size of eQVzz/h, for the isotope's tabulated quadrupole moment Q (Stone, IAEA, INDC(NDS)-0833, 2021)."], "caution": "Some of these results are doubtful; see the notes after them.", "values": {"sites": {"Zr": {"Vzz_1e21_V_per_m2": -2.78, "asymmetry": 0.82, "isotope": "91Zr", "quadrupole_coupling_size_MHz": 11.8, "highest_NQR_line_MHz": 3.23}, "Nb": {"Vzz_1e21_V_per_m2": 2.89, "asymmetry": 0.0, "Vzz_axis": "along c", "isotope": "93Nb", "quadrupole_coupling_size_MHz": 22.4, "highest_NQR_line_MHz": 3.73}, "Si": {"Vzz_1e21_V_per_m2": 1.88, "asymmetry": 0.59}}}, "structure": {"cell": {"a": 6.882, "c": 3.748}, "sites": [["Zr", "4g", 0.1756, 0.6756, 0], ["Nb", "2b", 0, 0, 0.5], ["Si", "4h", 0.3756, 0.8756, 0.5]], "relaxed_in": "r²SCAN", "starting_structure": "a calculated one from the Open Quantum Materials Database"}, "ground_state": {"method": "r²SCAN", "program": "dft", "energy_above_hull_meV_per_atom": 0, "magnetic_order": "none"}, "notes_on_the_results": {"notes": ["By Löwdin's projections, Nb's d orbitals hold 4.35 electrons, and dxy + dx²−y² − (dxz + dyz)/2 − dz² is −0.02, with z along the axis of Vzz. These counts move charge from anions to cations, so they compare only between sites with like neighbours, and to about 0.03 electron. A positive imbalance makes Vzz more positive, but uneven p orbitals, which aren't counted, often outweigh it.", "At Zr and Si, a coarser mesh of k-points may change the gradient by up to a quarter, or by 0.04 × 10²¹ V/m² where it is small.", "Where the asymmetry is near 1, Vzz's sign and axis say little."]}, "run_times": {"this_property": ["r²SCAN single point with electric field gradients (10 atoms, 2,200 k-points): 13 s on 16 vCPUs (AMD EPYC).", "r²SCAN single point with electric field gradients (10 atoms, 1,078 k-points): 26 s on 4 vCPUs (AMD EPYC).", "r²SCAN single point (10 atoms, 450 k-points): 19 s on 4 vCPUs (AMD EPYC).", "Together these used 6.5 vCPU-minutes."]}}